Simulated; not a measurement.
{"material": "amorphous Si₆₉Sr₃₁ oxide", "family": "silicate glasses and oxynitrides", "design": {"base": "Si", "second": "Sr", "second_percent": 31, "third": null, "third_percent": 0, "fourth": null, "fourth_percent": 0, "nitrogen": 0}, "nominal_atomic_percent": {"O": 62.83, "Si": 25.65, "Sr": 11.52}, "method": "One cell of this glass, which learned potentials quenched from the melt and DFT then relaxed. One cell's values scatter about the glass's. Springs kept the hot anions from pairing. So fast a quench leaves more disorder than a real glass has, and the composition may really crystallise or unmix. VASP then calculated the cells in r²SCAN+rVV10 at one k-point, without spin. A cell counts as relaxed if no force is over 0.15 eV/Å. A learned potential proposes how the ions follow a strain or a field, and directions in which it slides are pinned. That can leave one cell's modulus a fifth too high. The moduli are Voigt's averages, an upper bound. Neighbours are counted within 1.32 times the cation's usual distance to its three nearest anions, and their means are over the cations. The mean bond length averages each kind of bond's median. The formation energy is from the elements' crystals and molecules, whose runs had their own cutoff and k-meshes, with no correction. The electrons' responses are plain r²SCAN's. The spectrum is of independent electrons on a finer mesh, with the empty bands raised by HSE06's shift. Tauc's line is fitted where α is 30,000 to 200,000 per cm, and no gap is given where it ends well below the cells' lowest transitions. The index is at 633 nm, from ε∞ in a finite field, with that spectrum's dispersion.", "check_against_measurements": {"summary": "Against measurements on dense films and bulk glasses of oxides and oxynitrides, this method's mean error, and its root-mean-square error in a change, were: density 1% low and 5% (45 cases); Young's modulus 18% low and 21% (29 cases); index 1% high and 3% (34 cases); dielectric constant κ 3% low and 37% (76 cases); Tauc gap 13% low and 23% (31 cases, and 1 with no value). Over amorphous materials of all sorts, they were 1% high and 2% for 50 bond lengths, and 1% high and 13% for 53 coordination numbers. No formation energy or thermal conductivity was compared.", "properties": {"density": {"bar": "met", "least_change_taken_as_resolved": "12%"}, "Young's modulus": {"bar": "missed, with an error in a change of 21% (23% among films), against a bar of 11% and 64% for predicting no change", "least_change_taken_as_resolved": "26%"}, "refractive index": {"bar": "missed, with an error in a change of 4.1% among films, against a bar of 3.5% and 19% for predicting no change", "least_change_taken_as_resolved": "7%"}, "dielectric constant κ": {"bar": "missed, with an error in a change of 37% (45% among films), against a bar of 15% and 90% for predicting no change", "least_change_taken_as_resolved": "57%"}, "Tauc gap": {"bar": "missed, with an error in a change of 23%, against a bar of 9% and 39% for predicting no change", "least_change_taken_as_resolved": "26%"}, "mean bond length": {"bar": "missed, with an error in a change of 2.7% among films, against a bar of 2% and 22% for predicting no change", "least_change_taken_as_resolved": "4%"}, "mean coordination number": {"bar": "missed, with an error in a change of 13% (15% among films), against a bar of 10% and 69% for predicting no change", "least_change_taken_as_resolved": "17%"}}}, "atoms_in_the_cell": {"O": 64, "Si": 26, "Sr": 12}, "density_g_per_cm3": 3.161, "youngs_modulus_gpa": 67.365, "mean_coordination": 5.053, "mean_bond_length_angstrom": 2.087, "formation_energy_ev_per_atom": -3.126, "static_dielectric_constant": 7.198, "refractive_index": 1.587, "tauc_gap_ev": 6.205, "bulk_modulus_gpa": 50.951, "shear_modulus_gpa": 26.322, "electronic_dielectric_constant": 2.484, "hse06_gap_between_levels_at_gamma_ev": 5.539, "failures": [], "structure_from_the_learned_potential": {"cubic_cell_side_angstrom": 11.427, "positions_angstrom": {"O": [[1.846, 5.475, 3.187], [1.556, 7.765, 4.678], [3.88, 9.836, 1.54], [7.553, 0.861, 5.622], [4.862, 10.806, 10.651], [7.022, 4.831, 10.938], [0.955, 3.078, 6.413], [1.656, 8.83, 2.318], [3.455, 10.565, 6.362], [10.34, 9.325, 7.666], [1.82, 7.153, 8.993], [1.272, 5.646, 5.921], [6.719, 2.131, 10.793], [7.862, 4.719, 6.466], [9.225, 2.073, 9.995], [4.63, 8.627, 5.061], [3.787, 1.729, 6.225], [0.459, 0.864, 2.307], [5.612, 6.04, 6.013], [7.818, 11.367, 8.109], [10.76, 8.818, 3.698], [4.12, 6.097, 8.815], [4.878, 0.851, 1.586], [11.056, 7.94, 0.606], [8.522, 9.911, 5.912], [0.201, 2.196, 8.791], [1.99, 4.609, 8.293], [6.217, 3.644, 8.766], [8.98, 4.826, 2.266], [9.473, 8.991, 10.134], [8.561, 2.491, 1.133], [2.375, 8.341, 11.367], [10.928, 3.359, 1.821], [10.339, 1.38, 6.615], [10.586, 11.292, 9.601], [3.968, 2.837, 3.807], [8.28, 0.091, 0.053], [1.981, 2.846, 1.237], [8.852, 6.686, 0.006], [6.495, 7.442, 10.581], [8.784, 9.158, 1.133], [6.877, 6.368, 1.669], [9.066, 2.488, 3.68], [2.219, 5.222, 10.807], [3.872, 7.217, 1.918], [7.93, 8.115, 7.837], [3.144, 9.494, 9.159], [8.551, 7.174, 3.465], [0.606, 9.308, 9.725], [10.947, 6.241, 3.948], [0.036, 1.652, 11.307], [2.324, 0.065, 10.845], [5.024, 11.071, 4.203], [3.349, 4.26, 6.046], [5.808, 3.379, 5.545], [3.65, 0.607, 8.617], [1.238, 10.528, 4.305], [4.628, 3.649, 11.074], [1.494, 0.663, 7.137], [6.399, 10.067, 1.135], [9.683, 7.606, 5.82], [6.89, 5.086, 3.902], [8.22, 11.191, 2.752], [5.991, 10.288, 6.625]], "Si": [[10.573, 9.727, 9.179], [7.223, 6.356, 0.028], [8.178, 1.709, 11.218], [9.954, 7.495, 4.25], [0.996, 9.064, 3.835], [0.551, 2.166, 1.394], [10.719, 1.443, 9.891], [3.006, 8.436, 1.444], [4.221, 3.057, 5.365], [9.369, 3.229, 2.343], [7.865, 5.809, 2.86], [6.59, 4.876, 5.542], [9.573, 8.136, 0.127], [0.312, 1.785, 7.169], [1.869, 4.352, 6.697], [6.042, 3.583, 10.342], [3.101, 0.532, 7.063], [4.981, 10.89, 0.88], [9.034, 8.675, 6.862], [2.669, 5.745, 9.353], [7.464, 11.025, 6.587], [1.108, 6.189, 4.381], [2.007, 8.518, 9.799], [4.804, 10.154, 5.494], [7.97, 10.544, 1.355], [3.431, 10.967, 9.847]], "Sr": [[0.407, 5.697, 1.149], [3.734, 4.531, 1.823], [5.767, 8.37, 3.032], [10.008, 0.296, 4.434], [8.027, 2.485, 7.412], [2.601, 2.667, 10.292], [3.59, 7.118, 6.523], [6.574, 1.503, 3.553], [2.935, 0.673, 3.216], [0.458, 10.412, 0.688], [6.57, 6.041, 8.318], [6.923, 9.633, 9.515]]}}, "structure_relaxed_by_dft": {"cubic_cell_side_angstrom": 11.38, "positions_angstrom": {"O": [[1.835, 5.454, 3.157], [1.527, 7.741, 4.659], [3.858, 9.841, 1.521], [7.504, 0.866, 5.612], [4.858, 10.796, 10.591], [7.039, 4.779, 10.878], [0.935, 3.049, 6.367], [1.656, 8.842, 2.327], [3.415, 10.484, 6.325], [10.295, 9.291, 7.625], [1.78, 7.112, 8.958], [1.233, 5.621, 5.884], [6.688, 2.095, 10.743], [7.852, 4.715, 6.429], [9.199, 2.099, 9.974], [4.627, 8.577, 5.019], [3.727, 1.697, 6.139], [0.437, 0.831, 2.31], [5.578, 6.009, 5.956], [7.807, 11.294, 8.091], [10.695, 8.804, 3.682], [4.095, 6.095, 8.769], [4.905, 0.882, 1.574], [11.038, 7.905, 0.606], [8.463, 9.858, 5.871], [0.222, 2.217, 8.765], [1.982, 4.577, 8.249], [6.16, 3.621, 8.718], [8.962, 4.821, 2.258], [9.446, 8.968, 10.106], [8.515, 2.489, 1.158], [2.371, 8.306, 11.328], [10.903, 3.345, 1.84], [10.26, 1.369, 6.626], [10.556, 11.269, 9.558], [4.008, 2.841, 3.759], [8.292, 0.094, 0.079], [2.012, 2.794, 1.276], [8.83, 6.647, 0.007], [6.46, 7.393, 10.534], [8.748, 9.097, 1.155], [6.829, 6.316, 1.653], [9.043, 2.491, 3.704], [2.2, 5.183, 10.765], [3.885, 7.222, 1.942], [7.883, 8.079, 7.815], [3.158, 9.441, 9.112], [8.47, 7.154, 3.462], [0.619, 9.287, 9.671], [10.877, 6.219, 3.901], [0.055, 1.665, 11.275], [2.316, 0.071, 10.778], [5.005, 11.028, 4.178], [3.318, 4.236, 5.999], [5.789, 3.344, 5.565], [3.643, 0.61, 8.547], [1.221, 10.517, 4.346], [4.623, 3.651, 11.059], [1.457, 0.634, 7.11], [6.382, 10.024, 1.106], [9.639, 7.555, 5.802], [6.851, 5.006, 3.867], [8.158, 11.125, 2.78], [5.944, 10.254, 6.615]], "Si": [[10.535, 9.704, 9.136], [7.204, 6.307, 0.018], [8.152, 1.707, 11.189], [9.892, 7.474, 4.225], [0.979, 9.062, 3.838], [0.564, 2.146, 1.417], [10.689, 1.461, 9.862], [3.0, 8.428, 1.455], [4.205, 3.04, 5.33], [9.344, 3.224, 2.359], [7.819, 5.772, 2.846], [6.566, 4.84, 5.515], [9.549, 8.098, 0.135], [0.293, 1.773, 7.152], [1.84, 4.33, 6.656], [6.022, 3.555, 10.301], [3.063, 0.508, 7.006], [4.976, 10.871, 0.865], [8.989, 8.633, 6.835], [2.647, 5.718, 9.31], [7.424, 10.975, 6.569], [1.081, 6.169, 4.344], [2.008, 8.478, 9.757], [4.779, 10.104, 5.466], [7.948, 10.493, 1.367], [3.43, 10.926, 9.781]], "Sr": [[0.401, 5.659, 1.108], [3.758, 4.551, 1.834], [5.797, 8.347, 3.021], [9.96, 0.288, 4.436], [7.984, 2.48, 7.389], [2.609, 2.653, 10.282], [3.55, 7.092, 6.459], [6.548, 1.525, 3.54], [2.938, 0.683, 3.182], [0.474, 10.371, 0.657], [6.535, 6.017, 8.276], [6.89, 9.584, 9.499]]}}, "run_times": ["melt and quench on the learned potential PET-MAD-S 1.6 (with VASP's single points, to correct its pressure), 6 runs (100 to 102 atoms): 5,962 to 6,196 s each on 4 vCPUs (AMD EPYC).", "r²SCAN+rVV10 relaxation in VASP, 6 runs (100 to 102 atoms): 303 to 1,283 s each on 16 vCPUs (AMD EPYC, Intel Xeon).", "r²SCAN response to a field in VASP, 4 runs (100 to 102 atoms): 1,185 to 3,028 s each on 16 vCPUs (AMD EPYC, Intel Xeon).", "r²SCAN+rVV10 force constants in VASP, 4 runs (100 to 102 atoms): 471 to 760 s each on 16 vCPUs (AMD EPYC).", "r²SCAN+rVV10 elastic constants in VASP, 6 runs (100 to 102 atoms): 762 to 1,230 s each on 16 vCPUs (AMD EPYC, Intel Xeon).", "HSE06 levels in VASP, 4 runs (100 to 102 atoms): 155 to 210 s each on 16 vCPUs (AMD EPYC).", "r²SCAN optical spectrum in VASP, 4 runs (100 to 102 atoms): 472 to 1,194 s each on 16 vCPUs (AMD EPYC, Intel Xeon).", "r²SCAN response to a field in VASP (again, by damped steps, as the Born charges had missed their sum rule), 3 runs (100 to 102 atoms): 1,812 to 3,023 s each on 16 vCPUs (AMD EPYC)."]}